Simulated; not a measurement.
{"formula": "BaAg3Si", "space_group": "P4/nmm", "property": "plasma frequency and Fermi velocity", "method": {"name": "r²SCAN", "program": "The DFT code and BoltzTraP2 26.3.1", "known_error": "In our tests on 28 metals, its plasma frequencies missed the measured ones by 13% in the median and were mostly too high, most of all in the magnets Fe and FeSn, at 1.7 and 2.6 times the measured."}, "notes": ["BoltzTraP2 interpolated the bands from 585 irreducible k-points. The sums over the Fermi surface are at 300 K, without spin–orbit coupling. The plasma frequency is Drude's, unscreened. All electrons are taken to have one mean free path λ, which isn't calculated. Correlations that make electrons heavier are left out."], "values": {"plasma_frequency_eV": 4.1, "rms_fermi_velocity_1e5_m_per_s": 5.98, "resistivity_times_mean_free_path_1e-16_ohm_m2": 19.2, "lowest_plasma_frequency_eV": 3.16, "highest_plasma_frequency_eV": 5.52, "resistivity_times_mean_free_path_along_best_axis_1e-16_ohm_m2": 11.4, "resistivity_times_mean_free_path_along_worst_axis_1e-16_ohm_m2": 29.0}, "structure": {"origin_choice": 2, "cell": {"a": 6.427, "c": 5.608}, "sites": [["Ba", "2a", 0.75, 0.25, 0], ["Ag", "2c", 0.25, 0.25, 0.1884], ["Ag", "4e", 0, 0, 0.5], ["Si", "2c", 0.25, 0.25, 0.719]], "relaxed_in": "r²SCAN", "starting_structure": "a calculated one from the Open Quantum Materials Database"}, "ground_state": {"method": "r²SCAN", "program": "dft", "energy_above_hull_meV_per_atom": 39, "magnetic_order": "none"}, "notes_on_the_results": {"notes": ["The plasma frequency is 3.16 eV in the ab plane and 5.52 along c, with a root mean square of 4.10. On their own k-mesh, these sums have 0.42 states per eV and atom at the Fermi level.", "The resistivity times λ is 29.0 × 10⁻¹⁶ Ω m² in the ab plane and 11.4 along c, with a harmonic mean of 19.2."]}, "run_times": {"this_property": ["r²SCAN single point with band energies (10 atoms, 180 k-points, bands at 42 k-points): 29 s on 4 vCPUs (AMD EPYC).", "r²SCAN single point with band energies, 6 runs (10 atoms, 180 k-points): from 11 s (bands at 100 k-points) to 16 s (bands at 320 k-points) on 16 vCPUs (AMD EPYC), summing to 86 s.", "BoltzTraP2, band interpolation and Boltzmann transport, 4 runs (10 atoms, 4 bands): from 4 s (42 irreducible k-points) to 8 s (585 irreducible k-points) on 4 vCPUs (AMD EPYC), summing to 21 s.", "Together these used 26 vCPU-minutes."]}}